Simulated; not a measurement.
{"formula": "NiAuF", "space_group": "Cmc2_1", "property": "surface energy and work function", "of": {"face": "(0 4 1)", "terminations": ["half a plane of Ni, with F at 1.21 Å beneath it as cut", "half a plane of Ni, with AuF at 0.43 Å beneath it as cut"]}, "method": {"name": "r²SCAN on a slab", "program": "dft", "known_error": "In our r²SCAN tests on four faces of Fe and Ni, work functions were 0.25 to 1.0 eV too low, and Fe's mean surface energy matched measurement; other magnets' are untested."}, "notes": ["The slab was started in the crystal's magnetic order, and no other was tried at the face.", "The surface stress is rough: in our test on one face of a metal, it went from 0.8 to 1.9 N/m with the mesh and the thickness.", "The moments are sizes, for each element's outermost atoms, however deep those lie. Each is within a sphere whose radius is about 0.4 of its atom's shortest bond, so a change in that bond at the face changes the value by that alone.", "The cut leaves half of one plane on each side, and a face that ends in a whole plane can have very different values.", "The cut breaks 11.8 Ni–Au (2.63 to 2.75 Å), 7.4 Ni–F (2.02 to 2.05 Å) and 3.0 Au–Au (2.66 Å) bonds per nm², for the two new faces together.", "The slab's two sides differ, so its energy and stress are their means, and any pair of numbers is in the order of the terminations.", "The slab is bare and stoichiometric. A learned potential (PET-OMat) chose its cut and starting positions, from which r²SCAN relaxed it, with its middle held. A reconstruction may have been missed, and no other thickness was tried.", "The values leave out spin–orbit coupling.", "The remaining notes are on the crystal's structure and ground state.", "Without a U, r²SCAN can turn an insulating oxide or halide with moments into a metal.", "r²SCAN can give a metal moments that are too large, or that the real one lacks, and can choose the wrong order."], "caution": "Some of these results are doubtful; see the notes after them.", "structure": {"cell": {"a": 2.806, "b": 12.073, "c": 5.212}, "sites": [["Ni", "4a", 0, 0.1529, 0], ["Au", "4a", 0, 0.4777, 0.2005], ["F", "4a", 0, 0.2644, 0.7041]], "relaxed_in": "r²SCAN", "starting_structure": "a calculated one from the Alexandria database", "slab": {"atoms": 48, "thickness_A": 10.4, "surface_cell": {"a": 5.61, "b": 12.13, "gamma": 96.6}}}, "values": {"mean_surface_energy_J_per_m2": 0.77, "work_function_eV": [4.83, 4.72], "mean_tensile_surface_stress_averaged_over_directions_N_per_m": 0.4, "outer_atoms_move_out_from_slab_middle_A": [{"Ni": -0.25}, {"Ni": -1.28}], "moment_within_spheres_of_topmost_atoms_μB": [{"Ni": 1.05}, {"Ni": 1.39}], "their_moment_within_spheres_in_the_crystal_μB": [{"Ni": 1.39}, {"Ni": 1.39}]}, "ground_state": {"method": "r²SCAN", "program": "dft", "energy_above_hull_meV_per_atom": 277, "magnetic_order": "antiferromagnetic"}, "notes_on_the_results": {"notes": ["Relaxing moves Ni atoms by up to 1.3 Å, so the values are of a face that has rearranged, and may no longer end as it was cut."]}, "run_times": {"this_property": ["The learned potential PET-OMat, first guess at the structure, which DFT may not use (6 atoms): 8 s on 4 vCPUs (AMD EPYC).", "The learned potential PET-OMat, screening and relaxations of candidate slabs, 3 runs (at most 96 atoms): from 34 s (1 face) to 4.1 min (13 faces) on 16 vCPUs, summing to 6.0 min.", "r²SCAN relaxation in a fixed cell, 4 runs (spin-polarised, cell with vacuum): from 54 s (18 atoms, 65 k-points, 6 steps) to 7.8 min (48 atoms, 21 k-points, 8 steps) on 16 vCPUs (AMD EPYC), summing to 14 min.", "r²SCAN single point, 8 runs (spin-polarised): from 64 s (6 atoms, 2,380 k-points) to 10 min (48 atoms, 50 k-points, cell with vacuum) on 16 vCPUs, summing to 25 min.", "Together these used 12 vCPU-hours.", "These runs were for 4 cuts of its faces together."]}}